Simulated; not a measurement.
{"formula": "AuTiS2", "space_group": "R-3m", "property": "electric field gradients and quadrupole couplings", "method": {"name": "r²SCAN", "program": "dft", "known_error": "These runs use's own PAW data, which differ from the ground state's."}, "notes": ["The gradients are for atoms at rest. Vzz is the tensor's principal value of largest size. A coupling is the size of eQVzz/h, for the isotope's tabulated quadrupole moment Q (Stone, IAEA, INDC(NDS)-0833, 2021).", "Spin–orbit coupling is left out, which can move the gradients at and beside Au. In our tests it moved some heavy elements' by next to nothing, and Bi's in Bi₂Se₃ by over half."], "caution": "Some of these results are doubtful; see the notes after them.", "values": {"sites": {"Au": {"Vzz_1e21_V_per_m2": -37.0, "asymmetry": 0.0, "Vzz_axis": "along c (towards a neighbouring S)", "isotope": "197Au", "quadrupole_coupling_size_MHz": 489, "highest_NQR_line_MHz": 245}, "Ti": {"Vzz_1e21_V_per_m2": -3.42, "asymmetry": 0.0, "isotope": "49Ti", "quadrupole_coupling_size_MHz": 20.4, "highest_NQR_line_MHz": 4.38}, "S": {"Vzz_1e21_V_per_m2": 6.86, "asymmetry": 0.0, "isotope": "33S", "quadrupole_coupling_size_MHz": 11.5, "highest_NQR_line_MHz": 5.76}}}, "structure": {"cell": {"a": 3.403, "c": 22.563}, "sites": [["Au", "3a", 0, 0, 0], ["Ti", "3b", 0, 0, 0.5], ["S", "6c", 0, 0, 0.1031]], "relaxed_in": "r²SCAN", "starting_structure": "a calculated one from the Alexandria database"}, "ground_state": {"method": "r²SCAN", "program": "dft", "energy_above_hull_meV_per_atom": 61, "magnetic_order": "none"}, "notes_on_the_results": {"notes": ["By Löwdin's projections in the DFT code, Au's d orbitals hold 9.69 electrons, and dxy + dx²−y² − (dxz + dyz)/2 − dz² is +0.23, with z along the axis of Vzz. These counts move charge from anions to cations, so they compare only between sites with like neighbours, and to about 0.03 electron. A positive imbalance makes Vzz more positive, but uneven p orbitals, which aren't counted, often outweigh it.", "The gradient at Au is less sure than the known error says. Those of linear gold(I) were 11 to 38% too small, and those of square-planar gold(III) up to 1.9 mm/s off, most of all where the measured one is near zero.", "At Ti and S, a coarser mesh of k-points may change the gradient by up to a quarter, or by 0.04 × 10²¹ V/m² where it is small."]}, "run_times": {"this_property": ["r²SCAN single point with electric field gradients (4 atoms, 17,150 k-points): 2.8 min on 4 vCPUs (Intel Xeon).", "r²SCAN single point with electric field gradients on a coarser k-mesh as a check (4 atoms, 5,776 k-points): 46 s on 4 vCPUs (Intel Xeon).", "r²SCAN single point (4 atoms, 3,200 k-points): 19 s on 4 vCPUs (AMD EPYC).", "Together these used 16 vCPU-minutes."]}}